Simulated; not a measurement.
{"formula": "LiSr2PtN2", "space_group": "Pmmm", "property": "electric field gradients and quadrupole couplings", "method": {"name": "r²SCAN", "program": "dft", "known_error": "In our tests on 74 crystals, 83 quadrupole couplings of various elements lay typically 10% from the measured ones, and within 25% four times in five, though small ones can be far off."}, "notes": ["The gradients are for atoms at rest. Vzz is the tensor's principal value of largest size. A coupling is the size of eQVzz/h, for the isotope's tabulated quadrupole moment Q (Stone, IAEA, INDC(NDS)-0833, 2021). A site's number counts its element's sites in the structure's order.", "Spin–orbit coupling is left out, which can move the gradients at and beside Pt. In our tests it moved some heavy elements' by next to nothing, and Bi's in Bi₂Se₃ by over half."], "caution": "Some of these results are doubtful; see the notes after them.", "structure": {"cell": {"a": 3.795, "b": 4.024, "c": 7.321}, "sites": [["Li", "1a", 0, 0, 0], ["Sr", "2t", 0.5, 0.5, 0.2454], ["Pt", "1c", 0, 0, 0.5], ["N", "1d", 0.5, 0, 0.5], ["N", "1e", 0, 0.5, 0]], "relaxed_in": "r²SCAN", "starting_structure": "a calculated one from the Open Quantum Materials Database"}, "values": {"sites": {"Li": {"Vzz_1e21_V_per_m2": -0.72, "asymmetry": 0.13, "isotope": "7Li", "quadrupole_coupling_size_MHz": 0.693, "highest_NQR_line_MHz": 0.348}, "Sr": {"Vzz_1e21_V_per_m2": 8.67, "asymmetry": 0.16, "isotope": "87Sr", "quadrupole_coupling_size_MHz": 63.9, "highest_NQR_line_MHz": 10.6}, "Pt": {"Vzz_1e21_V_per_m2": null}, "N1": {"Vzz_1e21_V_per_m2": 1.24, "asymmetry": 0.97, "isotope": "14N", "quadrupole_coupling_size_MHz": 0.615, "highest_NQR_line_MHz": 0.611}, "N2": {"Vzz_1e21_V_per_m2": 2.19, "asymmetry": 0.05, "Vzz_axis": "along b (towards a neighbouring Li)", "isotope": "14N", "quadrupole_coupling_size_MHz": 1.08, "highest_NQR_line_MHz": 0.827}}}, "ground_state": {"method": "r²SCAN", "program": "dft", "energy_above_hull_meV_per_atom": 0, "magnetic_order": "none"}, "notes_on_the_results": {"notes": ["In 10²¹ V/m², Vzz comes out as −51.0 (asymmetry 0.04) at Pt. That isn't given as a value, since it's what is left of large parts that cancel, on which our codes have disagreed.", "By Löwdin's projections, N1's p orbital along the axis of Vzz holds 1.38 electrons, and the two across it 1.41 each on average; N2's p orbital along the axis of Vzz holds 1.43 electrons, and the two across it 1.48 each on average. These counts move charge from anions to cations, so they compare only between sites with like neighbours, and to about 0.03 electron. In our tests an imbalance of under 0.2 electron followed the gradient poorly.", "At Li and Sr, a coarser mesh of k-points may change the gradient by up to a quarter, or by 0.04 × 10²¹ V/m² where it is small.", "Where the asymmetry is near 1, Vzz's sign and axis say little."]}, "run_times": {"this_property": ["r²SCAN single point with electric field gradients (6 atoms, 3,360 k-points): 9 s on 16 vCPUs (Intel Xeon).", "r²SCAN single point with electric field gradients (6 atoms, 1,584 k-points): 25 s on 4 vCPUs (Intel Xeon).", "r²SCAN single point (6 atoms, 792 k-points): 20 s on 4 vCPUs (Intel Xeon).", "Together these used 5.4 vCPU-minutes."]}}